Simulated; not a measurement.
{"formula": "YbRhIn", "space_group": "Pnma", "property": "Bader charges", "method": {"name": "r²SCAN, with Bader's analysis of the density", "program": "our DFT code", "known_error": "In our tests on over 100 crystals, our DFT code's and VASP's mean charges of an element differed by 0.01 e in the median, and by about 0.3 e at most, in perchlorates, where our DFT code's match a calculation with all the electrons."}, "notes": ["A Bader charge is not an oxidation state: in a salt it's usually smaller, and in an alloy it also counts how the atoms share the space.", "Our own script averages the atoms' charges, and gives any maximum of the density on a bond between two like atoms of a non-metal or metalloid to those atoms.", "Electrons between the atoms, as in an electride, count as an atom's unless the density has a maximum there.", "The values leave out spin–orbit coupling.", "The remaining notes are on the crystal's structure and ground state.", "r²SCAN binds trivalent Yb too weakly, by about 0.6 eV for each Yb atom beyond its usual error, and divalent YbCl₂ by 0.4, in our tests against measurement. It also puts Yb's filled 4f levels too high, which narrows the gap of a compound of divalent Yb or closes it."], "caution": "The crystal's structure or ground state is in some doubt; see the notes after the results.", "values": {"mean_charges_e": {"Yb": 1.36, "Rh": -1.41, "In": 0.05}, "mean_basin_volumes_Å3": {"Yb": 16.6, "Rh": 25.1, "In": 21.3}}, "structure": {"cell": {"a": 7.108, "b": 4.236, "c": 8.371}, "sites": [["Yb", "4c", 0.0309, 0.25, 0.1762], ["Rh", "4c", 0.2623, 0.25, 0.8724], ["In", "4c", 0.147, 0.25, 0.563]], "relaxed_in": "r²SCAN", "starting_structure": "a measured one from the Crystallography Open Database"}, "ground_state": {"method": "r²SCAN", "program": "our DFT code", "energy_above_hull_meV_per_atom": 0, "magnetic_order": "none"}, "notes_on_the_results": {"notes": ["The remaining notes are on the crystal's structure and ground state.", "Learned potentials relaxed some other structures of this formula and put them higher, and DFT didn't calculate them, so one may still be lower.", "Spin–orbit coupling takes the ground state's density of states at the Fermi level from 0.96 to 2.04 per eV per atom. So large a change may come from a sharp peak, and is then unreliable."]}, "run_times": {"this_property": ["Our DFT code, r²SCAN single point with Bader charges (12 atoms, 360 k-points): 25 s on 16 vCPUs (AMD EPYC)."]}}